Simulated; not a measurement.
{"formula": "La10Se19", "space_group": "P4_2/n", "property": "point defect", "of": {"defect": "interstitial H"}, "method": {"name": "HSE06 supercell at one k-point, with the atoms held where r²SCAN+rVV10 left them after a search in PBEsol, and corrected for its size", "program": "VASP 6.6.1, with our DFT code for the band gap and the permittivities, our DFT code for the step to the valence-band top, and pydefect 0.10.1 for the correction", "known_error": "Hydrogen's levels were 0.09 eV from measured ones on average in eight semiconductors. Any check of this hybrid's levels against measurement, here or in the notes, used r²SCAN's step from the supercell's highest filled level to the valence-band top. None was repeated with the hybrid's own step, which is used here. That step is calculated in our DFT code, and is taken to be the same in VASP."}, "notes": ["Charges from +1 to −1 were calculated, in a supercell of 58 atoms whose images lie 9.5 Å apart. There, at one mean-value k-point, away from Γ, VASP relaxed twelve defect structures with PBEsol, and then, with r²SCAN+rVV10, the best at each charge that the defect held. A relaxation stops, often at its first step in the second functional, once it is predicted to gain under 4 meV more in the first or 8 meV in the second, and that gain is counted. One that runs out of steps may have up to 50 meV left. The size correction (after Kumagai and Oba) uses a static permittivity of 16 to 29 by axis.", "Only its likeliest places were calculated, so a lower one may have been missed. Only the nearest neighbours are listed, so longer bonds may be left out."], "caution": "Some of these results are doubtful; see the notes after them.", "structure": {"origin_choice": 2, "cell": {"a": 9.462, "c": 17.107}, "sites": [["La", "4e", 0.75, 0.25, 0.1153], ["La", "8g", 0.043, 0.1528, 0.3795], ["La", "8g", 0.0543, 0.1482, 0.8964], ["Se", "2a", 0.25, 0.25, 0.25], ["Se", "4e", 0.75, 0.25, 0.4341], ["Se", "8g", 0.028, 0.6786, 0.2504], ["Se", "8g", 0.0486, 0.1522, 0.0736], ["Se", "8g", 0.0525, 0.1488, 0.5631], ["Se", "8g", 0.0708, 0.6145, 0.7492]], "relaxed_in": "r²SCAN+rVV10", "starting_structure": "a calculated one from the Materials Project"}, "values": {"host_band_gap_eV": 1.05, "stable_charges": [1, -1], "transition_levels": [{"charges": "+1/-1", "above_valence_band_eV": 0.82, "below_conduction_band_eV": 0.23}]}, "ground_state": {"method": "r²SCAN+rVV10", "program": "our DFT code", "energy_above_hull_meV_per_atom": 0, "magnetic_order": "none"}, "notes_on_the_results": {"notes": ["VASP then ran HSE06 on three of the defect's structures and on the perfect cell, with the atoms held. Those are the states that were stable in r²SCAN or might become so, and the hybrid hasn't tested any other charge. The valence-band top is the perfect cell's highest level, moved by HSE06's own step from its k-point to the true top, and the gap of 1.0 eV is HSE06's by our DFT code. The step from the perfect cell's highest filled level to the valence-band top is 0.23 eV, by two HSE06 runs in our DFT code on r²SCAN+rVV10's structures: the perfect supercell at its one k-point, and the crystal's own cell on a k-mesh. Having only one k-point shifts that level, usually downwards through the exact exchange, and counting the step from it cancels that error.", "As the Fermi level rises through the gap, the defect's charge goes from +1 to −1. (+1/−1) lies 0.82 eV above the valence-band top and 0.23 eV below the conduction-band bottom. It takes more than one electron at once (negative U), and there the charge 0 lies 0.22 eV higher by a hydrogen-like estimate.", "Counting from the valence-band top, the study from r²SCAN+rVV10's energies, in the same gap, has (+1/−1) at 0.75 eV.", "At a charge of +1, it has 1 Se at 1.57 Å. At a charge of −1, it has 2 La at 2.16 Å.", "Much of the conduction-band bottom lies on La, whose 4f levels r²SCAN+rVV10 misplaces, so the defect's levels are less sure than usual.", "The remaining notes are on the crystal's structure and ground state.", "At its size, the gap in r²SCAN+rVV10 is typically 20 to 40% too narrow, by our tests, and can be under half the real one."]}, "run_times": {"this_property": ["Our DFT code, r²SCAN single point, 2 runs (58 atoms): 16 s (8 k-points) and 30 s (36 k-points) on 16 vCPUs (AMD EPYC).", "Our DFT code, r²SCAN single point with band energies, 6 runs (58 atoms, 18 k-points): from 30 s (bands at 4 k-points) to 71 s (bands at 25 k-points) on 16 vCPUs, summing to 5.2 min.", "Our DFT code, HSE06 single point with band energies (58 atoms, 4 k-points, bands at 2 k-points): 34 min on 32 vCPUs (AMD EPYC).", "Our DFT code, r²SCAN DFPT Γ-point phonons, permittivity and Born charges with their ground state (58 atoms, 18 k-points, further k-points of its own for the field's response): 15 min on 16 vCPUs (AMD EPYC).", "pydefect, finite-size charge corrections, 14 runs: 2 to 3 s each on 4 vCPUs (AMD EPYC), summing to 37 s.", "Our DFT code, HSE06 single point of the perfect supercell for the step to the valence-band top (58 atoms, 1 k-point): 42 s on 16 vCPUs (Intel Xeon).", "Our DFT code, HSE06 single point with band edges for the step to the valence-band top (58 atoms, 18 k-points): 4.4 min on 16 vCPUs (Intel Xeon).", "Its runs, timed or not, include those on the perfect crystal, and the semilocal search for the defect's structures."]}}